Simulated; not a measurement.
{"formula": "PbS", "space_group": "P6_3/mmc", "property": "band gap under pressure", "method": {"name": "r²SCAN+rVV10, from cells of slightly less and more volume with the shape and atoms relaxed, at 0 K", "program": "dft", "known_error": "In our tests of r²SCAN on nine mostly stiff crystals without moments, the gap's dE/d ln V was on average 1.0 eV from the measured one and its dE/dP 7 meV per GPa, though a soft crystal's error per GPa can be many times that."}, "notes": ["The slopes leave out spin–orbit coupling, which can change them.", "The remaining notes are on the crystal's structure and ground state.", "Without spin–orbit coupling, the gap in r²SCAN+rVV10 of a compound of Pb, Bi or Po can be far wider than the real one, as it is in PbTe and Bi₂Te₃.", "With spin–orbit coupling a gap in r²SCAN+rVV10 is usually too narrow, so it needn't be nearer the real one than the gap without."], "caution": "Some of these results are doubtful; see the notes after them.", "values": {"gap_slope_with_pressure_meV_per_GPa": -50.9, "gap_slope_with_log_volume_eV": 2.37, "least_direct_gap_slope_with_log_volume_eV": 1.65, "hydrostatic_bulk_modulus_GPa": 46.6}, "measured": ["Measured on PbS (Fm-3m): bulk modulus 52.8 GPa.", "Measured on PbS (Fm-3m): bulk modulus 58.6 GPa (295 K, Voigt-Reuss-Hill average of measured elastic constants).", "Measured on PbS (Fm-3m): pressure slope of the gap -91.5 meV/GPa (conduction minimum at L).", "Measured on PbS (Fm-3m): pressure slope of the gap -91 meV/GPa (295 K, direct gap, optical absorption edge)."], "structure": {"cell": {"a": 4.973, "c": 5.954}, "sites": [["Pb", "2c", "1/3", "2/3", 0.25], ["S", "2d", "1/3", "2/3", 0.75]], "relaxed_in": "r²SCAN+rVV10", "starting_structure": "a calculated one from the Alexandria database"}, "ground_state": {"method": "r²SCAN+rVV10", "program": "dft", "energy_above_hull_meV_per_atom": 154, "band_gap_eV": 1.65, "band_gap_with_spin_orbit_eV": 0.92, "magnetic_order": "none"}, "notes_on_the_results": {"notes": ["With 2% less and more volume (steps of 0.02 in ln V), and the shape and atoms relaxed, the pressure changes by +0.97 and −0.89 GPa, which is a bulk modulus of 46.6 GPa. Each 1% of volume changes a by 0.35% and c by 0.30%.", "The r²SCAN+rVV10 gap changes by −49 meV when squeezed and by +46 meV when stretched, so dE/d ln V is 2.37 eV and dE/dP is −50.9 meV per GPa.", "The least direct gap changes by −35 meV when squeezed and by +31 meV when stretched, so its dE/d ln V is 1.65 eV and its dE/dP is −35.3 meV per GPa.", "In this method a strain lowers the structure's energy, so it is mechanically unstable, and these results are for it with its symmetry kept.", "The remaining notes are on the crystal's structure and ground state.", "The crystal lies 154 meV per atom above another structure of this formula, a measured one (COD 9013402) in space group Fm-3m."]}, "run_times": {"this_property": ["r²SCAN+rVV10 relaxation in a fixed cell, 5 runs (4 atoms, 448 k-points, 1 step): 7 to 8 s each on 4 vCPUs (Intel Xeon), summing to 39 s.", "r²SCAN+rVV10 single point with band energies, 3 runs (4 atoms, 100 k-points, bands at 37 k-points): 7 s each on 4 vCPUs (Intel Xeon), summing to 21 s.", "Together these used 4.0 vCPU-minutes."]}}